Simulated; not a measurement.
{"material": "Hf0.5Zr0.5O2 with La on 6.25% of the cation sites and compensating vacancies on 1.56% of the O sites, as a (001) film at -1% biaxial strain", "series": ["Hf0.5Zr0.5O2 with 2 X on cation sites and 1 anion vacancy, in a cell of 32 formula units, as a (001) film at -1% strain: the element X changes", "Hf0.5Zr0.5O2 with 2 La on cation sites and 1 anion vacancy, in a cell of 32 formula units, as a (001) film: the strain changes", "Fluorite oxides with 2 La on cation sites and 1 anion vacancy, in a cell of 32 formula units, as a (001) film at -1% strain: the host changes"], "method": "Plane-wave PAW DFT in our DFT code, with static nuclei, in a neutral periodic cell of 32 formula units, Hf15Zr15La2O63. Structures were searched with the learned potential PET-MAD, which also proposed the steps, and relaxed on r²SCAN+rVV10's forces at the k-point (¼, ¼, ¼). Values in r²SCAN, PBEsol and LDA are each relaxed again in that functional, on its own lattice, and HSE06's are single points on the r²SCAN+rVV10 structures. Energies, gaps and charges are taken on four k-points that include Γ, after a search for lower electronic states, which also tries spin in the main method, and in the others if the gap is narrow. A gap is between the last filled and the first empty level there, a defect's included. The smooth cutoff is centred at 570 eV, or 510 eV in HSE06. The film is a bulk cell with no surfaces, whose plane is held at this strain from the same composition's stress-free polar phase (positive is tensile). It can stretch and shear out of that plane. The polar phase's long axis is a, its polar and spacer layers alternate along b, and its polar axis is c. Space groups are those of the pure oxides. The starting state was tested for a plateau by relaxing its atoms further, towards 0.001 eV/Å, and then its cell if they moved, and any fall of over 0.5 meV per formula unit was kept. The reversed states and any minimum on a route weren't tested so. The cations are in one fixed quasi-random arrangement. VASP 6.6.1 repeated the r²SCAN+rVV10 points at (¼, ¼, ¼) and 600 eV. Coordinations are Hoppe's effective ones, with their weighted bond lengths. The dopants' and vacancies' sites aren't searched again in the reversed state, so it can differ in energy. Uniform reversal is a climbing elastic band on which the rows of anions along c are held in step, as is the ions' net shift along a and b. The atoms are otherwise free. A barrier is its top over the starting state. That top wasn't tested for a second unstable direction, so a lower way may lie beside it. The polarisation is half the charge that a reversal moves along c, by Berry phases. Those phases, and the images' and the reversed state's energies, are at (¼, ¼, ¼). The steepest slope is the field along c at which the band's own path would run downhill throughout. Nothing is relaxed in a field, so it only estimates the intrinsic coercive field. Real films switch by nuclei and moving walls, at lower fields. The free path holds no atoms, and its barrier depends on the cell's size. It was searched with PET-MAD, on which its way between the saddles rests. The other methods have only the saddle that is highest in the main one.", "known_errors": ["The checks against measurements give mean differences, for r²SCAN+rVV10 unless another method is named. Our marks were set beforehand. A value's is in brackets, and changes between compositions or stresses have to be within 50% of their size, with 80% going the right way.", "The polarisation by the tetragonal route, against spontaneous ones inferred from Y-doped HfO2 films: 12% off on 3 values (mark 20%). This met our marks.", "That polarisation, against √3 times the remanent one of (111) HfO2 films with Ce, Y or Zr: 2.1 times as large on 5 values (mark 20%); the changes are 46% off; 2 of 2 go the right way. This missed our marks. A remanent value counts only the part of a film that is polar and switches.", "The steepest slope of a uniform reversal's energy against its polarisation, on the route where it's least, against the coercive fields along c of (111) HfO2 films with Ce, Y or Zr: 7.7 times as large on 5 values (mark 50%). This missed our marks. Films switch by nuclei and moving walls.", "Barriers have no measured values. Other dopants weren't checked, nor the effects of vacancies or strain.", "VASP's r²SCAN+rVV10 differs by 4% on 22 barriers (of 74 meV per formula unit on average).", "In undoped crystals, on 24 barriers (of 106 meV per formula unit on average), the differences from the RPA are 5% for r²SCAN+rVV10, 7% for r²SCAN, 5% for PBEsol, 9% for LDA and 12% for HSE06.", "The free path is searched twice, the second time harder, and the lower sound one is kept. ", "Our DFT code warns that the Berry phases' mesh is coarse, but 2×2×4 k-points changed 15 polarisations by 0.3% at most.", "Another quasi-random arrangement of the dopants changed 48 uniform barriers by 11% on average, and 37 meV per formula unit at most."], "starting_state": {"r²SCAN+rVV10": {"a_b_c_A": [5.228, 5.015, 5.143], "angles_deg": [89.7, 90.0, 90.0], "volume_per_cation_site_A3": 33.71, "by_element": {"La": {"coordination": 6.5, "bond_A": 2.387, "bader_charge_e": 2.13}, "Hf": {"coordination": 6.7, "bond_A": 2.126, "bader_charge_e": 2.72}, "Zr": {"coordination": 6.6, "bond_A": 2.134, "bader_charge_e": 2.68}, "O": {"coordination": 3.3, "bond_A": 2.134, "bader_charge_e": -1.35}}, "mean_anion_shifts_from_fluorite_A": {"tetragonal_along_a": 0.344, "polar_along_c": 0.286, "antipolar_along_c": 0.284}, "mean_stress_in_the_plane_GPa": -4.4}, "gap_eV": {"r²SCAN+rVV10": 3.99, "HSE06": 5.06}}, "uniform_reversal": {"by the tetragonal structure": {"motion": "The threefold oxygens go back through their fluorite sites, and the same layers end polar.", "barrier_meV_per_formula_unit": {"r²SCAN+rVV10": 62.2, "r²SCAN": 59.9, "PBEsol": 54.2, "LDA": 48.7, "HSE06": 55.2, "r²SCAN+rVV10 in VASP": 64.0}, "polarisation_uC_per_cm2": {"r²SCAN+rVV10": 49.2, "r²SCAN": 47.8, "PBEsol": 49.3, "LDA": 49.3}, "steepest_slope_as_a_field_there_and_back_MV_per_cm": {"r²SCAN+rVV10": [17.6, 7.5], "r²SCAN": [17.2, 7.2], "PBEsol": [16.7, 8.4], "LDA": [17.3, 9.9]}, "reversed_state's_energy_meV_per_formula_unit": {"r²SCAN+rVV10": 45.3, "r²SCAN": 43.6, "PBEsol": 39.5, "LDA": 39.2}, "r²SCAN+rVV10": {"tetragonal_minimum": "a distorted one, in which only 38% of the Hf and Zr that could have eight bonds keep them", "anions'_mean_travel_against_the_cations_A": 0.526, "effective_charge_of_an_anion_over_that_travel_e": -2.0, "images": {"charge_switched_uC_per_cm2": [0.0, 5.2, 10.6, 18.0, 27.7, 36.5, 45.4, 51.1, 59.1, 67.6, 75.6, 83.4, 90.8, 95.3, 98.4], "energy_meV_per_formula_unit": [0.0, 12.2, 30.2, 36.2, 39.6, 31.9, 22.3, 29.0, 41.1, 56.1, 62.0, 57.1, 49.9, 53.0, 45.3], "largest_force_left_eV_per_A": 0.06}}, "top": {"r²SCAN+rVV10": {"a_b_c_A": [5.228, 5.015, 5.157], "angles_deg": [91.0, 90.0, 90.0], "volume_per_cation_site_A3": 33.8, "by_element": {"La": {"coordination": 7.6, "bond_A": 2.406, "bader_charge_e": 2.15}, "Hf": {"coordination": 6.2, "bond_A": 2.115, "bader_charge_e": 2.72}, "Zr": {"coordination": 6.5, "bond_A": 2.136, "bader_charge_e": 2.69}, "O": {"coordination": 3.2, "bond_A": 2.134, "bader_charge_e": -1.36}}, "mean_anion_shifts_from_fluorite_A": {"tetragonal_along_a": 0.264, "polar_along_c": -0.11, "antipolar_along_c": -0.085}, "mean_stress_in_the_plane_GPa": -4.8}, "gap_eV": {"r²SCAN+rVV10": 4.41, "HSE06": 5.55}}}, "with the layers changing roles": {"motion": "The spacer layers turn polar as the polar ones turn into spacers. Halfway is the Pbcn structure, or the tetragonal one where the antipolar shift vanishes.", "barrier_meV_per_formula_unit": {"r²SCAN+rVV10": 59.3, "r²SCAN": 56.1, "PBEsol": 52.6, "LDA": 49.5, "HSE06": 53.2, "r²SCAN+rVV10 in VASP": 60.6}, "polarisation_uC_per_cm2": {"r²SCAN+rVV10": 50.1, "r²SCAN": 46.8, "PBEsol": 49.9, "LDA": 51.1}, "steepest_slope_as_a_field_there_and_back_MV_per_cm": {"r²SCAN+rVV10": [12.0, 5.0], "r²SCAN": [11.7, 5.6], "PBEsol": [11.1, 4.6], "LDA": [11.0, 4.1]}, "reversed_state's_energy_meV_per_formula_unit": {"r²SCAN+rVV10": 36.6, "r²SCAN": 33.6, "PBEsol": 33.0, "LDA": 35.3}, "antipolar_shift_near_halfway_A": {"r²SCAN+rVV10": 0.04, "r²SCAN": 0.05, "PBEsol": 0.04, "LDA": 0.03}, "r²SCAN+rVV10": {"anions'_mean_travel_against_the_cations_A": 0.536, "effective_charge_of_an_anion_over_that_travel_e": -2.0, "images": {"charge_switched_uC_per_cm2": [0.0, 7.7, 14.8, 22.4, 29.8, 38.6, 45.4, 54.3, 62.2, 67.2, 80.0, 91.0, 100.1], "energy_meV_per_formula_unit": [0.0, 9.3, 26.7, 42.9, 51.8, 54.7, 54.3, 55.4, 58.2, 59.2, 51.0, 41.2, 36.6], "largest_force_left_eV_per_A": 0.05}}, "top": {"r²SCAN+rVV10": {"a_b_c_A": [5.228, 5.015, 5.145], "angles_deg": [90.0, 91.1, 90.0], "volume_per_cation_site_A3": 33.72, "by_element": {"La": {"coordination": 7.1, "bond_A": 2.383, "bader_charge_e": 2.13}, "Hf": {"coordination": 6.4, "bond_A": 2.122, "bader_charge_e": 2.73}, "Zr": {"coordination": 6.4, "bond_A": 2.132, "bader_charge_e": 2.69}, "O": {"coordination": 3.2, "bond_A": 2.134, "bader_charge_e": -1.36}}, "mean_anion_shifts_from_fluorite_A": {"tetragonal_along_a": 0.279, "polar_along_c": -0.068, "antipolar_along_c": 0.09}, "mean_stress_in_the_plane_GPa": -5.0}, "gap_eV": {"r²SCAN+rVV10": 4.07, "HSE06": 5.18}}}, "across the cation planes": {"motion": "The threefold oxygens go on through a plane of cations, by the Pbcm structure. That moves charge the opposite way to the other two routes.", "barrier_meV_per_formula_unit": {"r²SCAN+rVV10": 135.5, "r²SCAN": 144.3, "PBEsol": 137.3, "LDA": 136.8, "HSE06": 160.4, "r²SCAN+rVV10 in VASP": 138.0}, "polarisation_uC_per_cm2": {"r²SCAN+rVV10": 64.7, "r²SCAN": 65.9, "PBEsol": 65.3, "LDA": 65.6}, "steepest_slope_as_a_field_there_and_back_MV_per_cm": {"r²SCAN+rVV10": [16.9, 15.9], "r²SCAN": [17.3, 16.6], "PBEsol": [16.9, 16.5], "LDA": [18.1, 17.8]}, "reversed_state's_energy_meV_per_formula_unit": {"r²SCAN+rVV10": 4.9, "r²SCAN": 5.1, "PBEsol": 4.4, "LDA": 4.0}, "r²SCAN+rVV10": {"anions'_mean_travel_against_the_cations_A": 0.69, "effective_charge_of_an_anion_over_that_travel_e": -2.01, "images": {"charge_switched_uC_per_cm2": [0.0, 7.9, 18.1, 31.2, 47.4, 65.2, 82.8, 98.4, 111.7, 122.0, 129.5], "energy_meV_per_formula_unit": [0.0, 9.6, 44.0, 83.6, 120.0, 135.4, 120.8, 83.6, 39.7, 12.4, 4.9], "largest_force_left_eV_per_A": 0.04}}, "top": {"r²SCAN+rVV10": {"a_b_c_A": [5.228, 5.015, 5.075], "angles_deg": [90.3, 90.0, 90.0], "volume_per_cation_site_A3": 33.27, "by_element": {"La": {"coordination": 6.5, "bond_A": 2.409, "bader_charge_e": 2.13}, "Hf": {"coordination": 6.1, "bond_A": 2.104, "bader_charge_e": 2.71}, "Zr": {"coordination": 6.0, "bond_A": 2.121, "bader_charge_e": 2.67}, "O": {"coordination": 3.0, "bond_A": 2.108, "bader_charge_e": -1.35}}, "mean_anion_shifts_from_fluorite_A": {"tetragonal_along_a": 0.353, "polar_along_c": 0.627, "antipolar_along_c": 0.625}, "mean_stress_in_the_plane_GPa": -3.3}, "gap_eV": {"r²SCAN+rVV10": 4.01, "HSE06": 5.07}}}}, "easiest_uniform_route": {"r²SCAN+rVV10": "with the layers changing roles", "r²SCAN": "with the layers changing roles", "PBEsol": "with the layers changing roles or by the tetragonal structure (within 2 meV)", "LDA": "by the tetragonal structure or with the layers changing roles (within 2 meV)", "HSE06": "with the layers changing roles or by the tetragonal structure (within 2 meV)", "r²SCAN+rVV10 in VASP": "with the layers changing roles"}, "lowest_free_path_found": {"search": "PET-MAD relaxed 14 paths, towards 3 reversed states. The one that was kept, by its r²SCAN+rVV10 top, began as the route across the cation planes, taken by single rows of oxygen. It has 9 high summits in PET-MAD, of which r²SCAN+rVV10 refined 1.", "barrier_meV_per_formula_unit": {"r²SCAN+rVV10": 34.0, "r²SCAN": 39.3, "PBEsol": 36.1, "LDA": 34.7, "HSE06": 45.2, "r²SCAN+rVV10 in VASP": 34.4}, "PET-MAD": {"deepest_well_on_the_way_under_both_polar_states_meV_per_formula_unit": 15}, "r²SCAN+rVV10": {"barrier_eV_per_cell": 1.09, "barrier_over_the_lowest_uniform_one": 0.57, "rows_of_oxygen_at_the_top": {"under a fifth of the way": 5, "on their way": 3, "over four fifths of the way": 0}}, "top": {"r²SCAN+rVV10": {"a_b_c_A": [5.228, 5.015, 5.118], "angles_deg": [90.1, 89.9, 90.0], "volume_per_cation_site_A3": 33.55, "by_element": {"La": {"coordination": 6.2, "bond_A": 2.39, "bader_charge_e": 2.13}, "Hf": {"coordination": 6.6, "bond_A": 2.126, "bader_charge_e": 2.72}, "Zr": {"coordination": 6.5, "bond_A": 2.136, "bader_charge_e": 2.67}, "O": {"coordination": 3.3, "bond_A": 2.132, "bader_charge_e": -1.35}}, "mean_anion_shifts_from_fluorite_A": {"tetragonal_along_a": 0.351, "polar_along_c": 0.48, "antipolar_along_c": 0.484}, "mean_stress_in_the_plane_GPa": -2.6}, "gap_eV": {"r²SCAN+rVV10": 4.16, "HSE06": 5.24}}}, "changes": {"from": "Hf0.5Zr0.5O2 with La on 6.25% of the cation sites and compensating vacancies on 1.56% of the O sites, as a (001) film at 0% biaxial strain", "the barrier to uniform reversal by the tetragonal structure, in meV per formula unit": {"r²SCAN+rVV10": 5.4, "r²SCAN": 5.5, "PBEsol": 2.6, "LDA": -1.7, "HSE06": 4.1, "methods_agree_on_the_sign": "too close to tell"}, "the barrier to uniform reversal with the layers changing roles, in meV per formula unit": {"r²SCAN+rVV10": 4.6, "LDA": 5.9, "HSE06": 3.8, "methods_agree_on_the_sign": "yes among these, but there is no value in r²SCAN and PBEsol", "note": "The other case's record lists a doubt on this."}, "the barrier to uniform reversal across the cation planes, in meV per formula unit": {"r²SCAN+rVV10": -3.7, "r²SCAN": -5.9, "PBEsol": -3.7, "LDA": -1.7, "HSE06": -6.8, "methods_agree_on_the_sign": "too close to tell"}, "the polarisation that reverses by the tetragonal structure, in μC/cm²": {"r²SCAN+rVV10": 2.5, "r²SCAN": 2.9, "PBEsol": 2.2, "LDA": 1.2, "methods_agree_on_the_sign": "yes"}, "the polarisation that reverses across the cation planes, in μC/cm²": {"r²SCAN+rVV10": -0.9, "r²SCAN": -1.1, "PBEsol": -0.6, "LDA": -0.1, "methods_agree_on_the_sign": "too close to tell"}}, "r²SCAN+rVV10_structure_at_the_top_with_the_layers_changing_roles": {"cell_A": [[10.457, 0.0, 0.0], [0.0, 10.031, 0.0], [-0.197, -0.002, 10.288]], "fractional_positions": {"La": "0.9982 0.9934 0.0265; 0.2541 0.4939 0.2625", "Hf": "0.0044 0.0024 0.5241; 0.9952 0.2584 0.7748; 0.0146 0.4944 0.5228; 0.9890 0.7531 0.2806; 0.2641 0.2542 0.5263; 0.2605 0.7499 0.5225; 0.5033 0.2470 0.2813; 0.4922 0.2638 0.7803; 0.5059 0.5243 0.0084; 0.5070 0.5046 0.5238; 0.5002 0.7631 0.2784; 0.7463 0.9917 0.7725; 0.7533 0.2458 0.0124; 0.7571 0.2521 0.5271; 0.7554 0.7493 0.0144", "Zr": "0.9898 0.2537 0.2803; 0.9998 0.5054 0.0167; 0.9961 0.7509 0.7636; 0.2397 0.9959 0.2846; 0.2434 0.9937 0.7697; 0.2389 0.2328 0.0045; 0.2422 0.5003 0.7794; 0.2601 0.7637 0.0300; 0.5005 0.0162 0.0267; 0.5091 0.0026 0.5274; 0.4913 0.7648 0.7764; 0.7454 0.0062 0.2717; 0.7361 0.5024 0.2718; 0.7465 0.4963 0.7707; 0.7570 0.7505 0.5183", "O": "0.1568 0.1203 0.1437; 0.0892 0.1115 0.3806; 0.1664 0.1139 0.6256; 0.1118 0.1278 0.8784; 0.0866 0.3638 0.1432; 0.1407 0.3612 0.4105; 0.1060 0.3712 0.6548; 0.1414 0.3745 0.8996; 0.1589 0.6085 0.0982; 0.0945 0.6203 0.3876; 0.1639 0.6176 0.6315; 0.0866 0.6073 0.8644; 0.1182 0.8509 0.1635; 0.1467 0.8718 0.4086; 0.1017 0.8738 0.6483; 0.1479 0.8623 0.8895; 0.3975 0.1764 0.1251; 0.3482 0.1372 0.3841; 0.4174 0.1416 0.6357; 0.3533 0.1317 0.8790; 0.4047 0.3748 0.4031; 0.3549 0.3868 0.6509; 0.3881 0.3837 0.9102; 0.4075 0.6498 0.1308; 0.3573 0.6448 0.3902; 0.4151 0.6398 0.6341; 0.3526 0.6365 0.8849; 0.3556 0.9055 0.1469; 0.3984 0.8870 0.3991; 0.3548 0.8830 0.6481; 0.3943 0.8865 0.9016; 0.6401 0.1423 0.1440; 0.6004 0.1136 0.3896; 0.6660 0.1126 0.6333; 0.6016 0.1351 0.8898; 0.5387 0.4038 0.1601; 0.6511 0.3639 0.3905; 0.6026 0.3661 0.6441; 0.6388 0.3850 0.9007; 0.6535 0.6281 0.1305; 0.5951 0.6185 0.3837; 0.6637 0.6096 0.6267; 0.6067 0.6363 0.8803; 0.5960 0.8903 0.1522; 0.6476 0.8695 0.3951; 0.6054 0.8687 0.6493; 0.6401 0.8866 0.9047; 0.8802 0.1398 0.1515; 0.8462 0.1321 0.3983; 0.9151 0.1373 0.6391; 0.8477 0.1264 0.8846; 0.8232 0.3863 0.1417; 0.8951 0.3858 0.4008; 0.8565 0.3797 0.6522; 0.8911 0.3676 0.9014; 0.9105 0.6401 0.1308; 0.8408 0.6395 0.3741; 0.9103 0.6338 0.6240; 0.8474 0.6178 0.8903; 0.8414 0.8725 0.1551; 0.8977 0.8831 0.3990; 0.8522 0.8844 0.6416; 0.8800 0.8609 0.8840"}}, "run_times": ["tighter r²SCAN+rVV10 relaxations of the phases in our DFT code, 6 runs (95 atoms): 66 to 876 s each on 8 vCPUs (Intel Xeon).", "one route's r²SCAN+rVV10 relaxations and elastic bands in our DFT code, with starts and steps from PET-MAD, 4 runs (95 atoms): 745 to 2,005 s each on 8 vCPUs (AMD EPYC, Intel Xeon).", "a search for paths with PET-MAD, and its r²SCAN+rVV10 saddles in our DFT code, 2 runs (95 atoms): 1,490 to 3,723 s each on 16 vCPUs (Intel Xeon).", "r²SCAN+rVV10 single points in our DFT code, with a search for lower electronic states and Bader charges (95 atoms): 7,766 s on 8 vCPUs (Intel Xeon).", "the phases, bands and saddle relaxed again in r²SCAN, in our DFT code, with steps from PET-MAD (95 atoms): 2,438 s on 8 vCPUs (Intel Xeon).", "tighter r²SCAN relaxations of the phases in our DFT code (95 atoms): 290 s on 8 vCPUs (Intel Xeon).", "r²SCAN single points in our DFT code, with a search for lower electronic states (95 atoms): 575 s on 8 vCPUs (AMD EPYC).", "the phases, bands and saddle relaxed again in PBEsol, in our DFT code, with steps from PET-MAD (95 atoms): 2,674 s on 8 vCPUs (Intel Xeon).", "tighter PBEsol relaxations of the phases in our DFT code (95 atoms): 183 s on 8 vCPUs (AMD EPYC).", "PBEsol single points in our DFT code, with a search for lower electronic states (95 atoms): 623 s on 8 vCPUs (Intel Xeon).", "the phases, bands and saddle relaxed again in LDA, in our DFT code, with steps from PET-MAD (95 atoms): 2,658 s on 8 vCPUs (Intel Xeon).", "tighter LDA relaxations of the phases in our DFT code (95 atoms): 320 s on 8 vCPUs (Intel Xeon).", "LDA single points in our DFT code, with a search for lower electronic states (95 atoms): 323 s on 8 vCPUs (AMD EPYC).", "HSE06 single points in our DFT code, with a search for lower electronic states (95 atoms): 75 s on one H100.", "r²SCAN+rVV10 single points in our DFT code, with a search for lower electronic states and Berry phases (95 atoms): 2,129 s on 8 vCPUs (Intel Xeon).", "r²SCAN single points in our DFT code, with a search for lower electronic states and Berry phases (95 atoms): 3,456 s on 8 vCPUs (Intel Xeon).", "PBEsol single points in our DFT code, with a search for lower electronic states and Berry phases (95 atoms): 2,627 s on 8 vCPUs (Intel Xeon).", "LDA single points in our DFT code, with a search for lower electronic states and Berry phases (95 atoms): 622 s on 8 vCPUs (AMD EPYC)."]}